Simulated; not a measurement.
{"formula": "ZrMnAu4", "space_group": "P4/mmm", "property": "Bader charges", "method": {"name": "r²SCAN, with Bader's analysis of the density", "program": "our DFT code", "known_error": "In our tests on over 100 crystals, our DFT code's and VASP's mean charges of an element differed by 0.01 e in the median, and by about 0.3 e at most, in perchlorates, where our DFT code's match a calculation with all the electrons."}, "notes": ["Sites are numbered by element in the order of the structure's list, and are given only where an element's atoms differ by 0.05 e or more.", "A Bader charge is not an oxidation state: in a salt it's usually smaller, and in an alloy it also counts how the atoms share the space.", "Our own script averages the atoms' charges, and gives any maximum of the density on a bond between two like atoms of a non-metal or metalloid to those atoms.", "Electrons between the atoms, as in an electride, count as an atom's unless the density has a maximum there.", "The values leave out spin–orbit coupling.", "The remaining notes are on the crystal's structure and ground state.", "r²SCAN can give a metal moments that are too large, or that the real one lacks, and can choose the wrong order."], "values": {"mean_charges_e": {"Zr": 1.8, "Mn": 1.05, "Au": -0.71}, "charges_of_unlike_sites_e": {"Au1": -0.59, "Au2": -0.84}, "mean_basin_volumes_Å3": {"Zr": 13.2, "Mn": 11.3, "Au": 20.7}}, "structure": {"cell": {"a": 3.493, "c": 8.799}, "sites": [["Zr", "1a", 0, 0, 0], ["Mn", "1d", 0.5, 0.5, 0.5], ["Au", "2g", 0, 0, 0.3418], ["Au", "2h", 0.5, 0.5, 0.1734]], "relaxed_in": "r²SCAN", "starting_structure": "a calculated one from the Open Quantum Materials Database"}, "ground_state": {"method": "r²SCAN", "program": "our DFT code", "energy_above_hull_meV_per_atom": 31, "magnetic_order": "ferromagnetic"}, "run_times": {"this_property": ["Our DFT code, r²SCAN single point with Bader charges (6 atoms, 784 k-points, spin-polarised): 59 s on 4 vCPUs (AMD EPYC)."]}}